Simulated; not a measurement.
{"formula": "AgNO2", "space_group": "Imm2", "property": "effective masses", "method": {"name": "r²SCAN+rVV10 without spin–orbit coupling or phonons, as the bare bands' conductivity masses, averaged over each edge's carriers at 300 K", "program": "The DFT code and BoltzTraP2 26.3.1"}, "notes": ["A carrier's mass is the harmonic mean over directions.", "The distance to the next band is the least at one k-point, among the states within 0.1 eV of the edge.", "Coordinates of k are in the reciprocal axes of the conventional cell.", "The remaining notes are on the crystal's structure and ground state.", "r²SCAN+rVV10 puts Cu's and Ag's filled d levels too high, so such a compound's gap is typically 0.8 to 1.5 eV too narrow, and can close."], "caution": "Some of these results are doubtful; see the notes after them.", "structure": {"cell": {"a": 3.159, "b": 6.336, "c": 5.115}, "sites": [["Ag", "2a", 0, 0, 0], ["N", "2a", 0, 0, 0.4414], ["O", "4d", 0, 0.1662, 0.5738]], "relaxed_in": "r²SCAN+rVV10", "starting_structure": "a measured one from the Crystallography Open Database"}, "values": {"electron_mass_mₑ": 1.9, "electron_masses_by_direction_mₑ": {"along c": 1.2, "along a": 1.5, "along b": 8.7}, "electron_density_of_states_mass_mₑ": 3.4, "effective_density_of_conduction_states_at_300_K_per_cm3": 1.6e+20, "conduction_bottom_at": "zone-boundary point k = (0.5, 0, 0.5)", "distance_to_the_next_conduction_band_eV": 3.7, "hole_mass_mₑ": 1.7, "hole_masses_by_direction_mₑ": {"along c": 1.2, "along b": 1.7, "along a": 2.8}, "hole_density_of_states_mass_mₑ": 3.1, "effective_density_of_valence_states_at_300_K_per_cm3": 1.3e+20, "valence_top_at": "zone-boundary point k = (0.5, 0.5, 0)", "distance_to_the_next_valence_band_eV": 0.9}, "ground_state": {"method": "r²SCAN+rVV10", "program": "dft", "energy_above_hull_meV_per_atom": 103, "magnetic_order": "none"}, "notes_on_the_results": {"notes": ["The gap of these bands, 1.35 eV, is well under HSE06's with spin–orbit coupling, 2.64, so their edges may be other states than the real ones, or have other shapes.", "The remaining notes are on the crystal's structure and ground state.", "Its volume ends 9% smaller and its cell's a ends 10% shorter than in the measured structure from which it began, which is beyond the usual error.", "The crystal's strongest bonds, judged by their lengths, formed chains before its relaxation, and now form a three-dimensional network."], "on_the_method": {"known_error": "These bands' gap is far from HSE06's, which our tests don't cover, and a light band's mass can then be off by a factor of two or more."}}, "run_times": {"this_property": ["r²SCAN+rVV10 single point with band energies, 5 runs (4 atoms, 192 k-points): from 8 s (bands at 218 k-points) to 10 s (bands at 288 k-points) on 4 vCPUs (AMD EPYC), summing to 44 s.", "BoltzTraP2, band interpolation and Boltzmann transport (4 atoms, 2 bands, 666 irreducible k-points): 16 s on 4 vCPUs (AMD EPYC).", "Together these used 4.0 vCPU-minutes."]}}